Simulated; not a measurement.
{"series": "Ions by the loss of iPr-amd from Rh(iPr-amd)(CO)ₙ, in the gas", "what_changes": "the number of CO ligands, n", "about": "These values are gathered from the members' own records, and the series may have further members that aren't given here. A pair of members is compared in the methods that have both. The methods disagree on it if two put it in opposite orders, each by more than any stated margin, and it's otherwise too close to tell if one is within that margin. Signs are counted likewise. A percentage is null where the mean size is within the margin. Agreement between methods doesn't show that they're right.", "quantities": [{"quantity": "the threshold at 0 K of dissociative attachment, with the electron on what is lost, in eV", "methods_and_checks": ["A threshold is the least energy that an electron has to bring for the parts at rest, with no barrier or resonance calculated, and a negative one means that the step gives out energy. Single points in PySCF, in a triple-zeta basis with diffuse functions (quadruple zeta for CCSD(T)), on ωB97X-D3(BJ) structures, with a shared spin–orbit shift and, unless the value is vertical, zero-point energy. A member may never have been made. Each ion has the lowest form that any start reached. Other isomers weren't searched for, and may lie lower. Thresholds of attachment aren't checked against measurements."], "members": [{"member": "e⁻ + Rh(iPr-amd) → Rh + iPr-amd⁻", "note": "The triplet of Rh(iPr-amd) lies too close to its singlet to be sure of its spin. In ωB97M-V, Rh(iPr-amd) is a mixture of spins (⟨S²⟩ is 0.16, against 0.00 for a pure singlet), and no energy is corrected for that. Its own record has more doubts.", "ωB97M-V": 1.26, "PBE0-D3(BJ)": 1.11, "r²SCAN-D4": 1.19, "B2GP-PLYP-D3(BJ)": 1.16}, {"member": "e⁻ + Rh(iPr-amd)(CO) → Rh(CO) + iPr-amd⁻", "ωB97M-V": 1.24, "PBE0-D3(BJ)": 1.44, "r²SCAN-D4": 1.58, "B2GP-PLYP-D3(BJ)": 1.53}, {"member": "e⁻ + Rh(iPr-amd)(CO)2 → Rh(CO)2 + iPr-amd⁻", "ωB97M-V": 2.05, "PBE0-D3(BJ)": 2.11, "r²SCAN-D4": 2.18, "B2GP-PLYP-D3(BJ)": 2.34}], "agreement": {"margin": 0.05, "all methods": {"on_each_member's_sign": {"agree": 3, "disagree": 0}, "on_each_pair's_order": {"agree": 2, "disagree": 0, "too_close_to_tell": 1}}, "PBE0-D3(BJ) against ωB97M-V": {"on_each_member's_sign": {"agree": 3, "disagree": 0}, "on_each_pair's_order": {"agree": 2, "disagree": 0, "too_close_to_tell": 1}, "mean_difference": 0.0367, "mean_absolute_difference_as_percent_of_the_mean_size": 9.0, "mean_absolute_difference_in_changes_between_members_as_percent_of_their_mean_size": 43.2}, "r²SCAN-D4 against ωB97M-V": {"on_each_member's_sign": {"agree": 3, "disagree": 0}, "on_each_pair's_order": {"agree": 2, "disagree": 0, "too_close_to_tell": 1}, "mean_difference": 0.133, "mean_absolute_difference_as_percent_of_the_mean_size": 11.9, "mean_absolute_difference_in_changes_between_members_as_percent_of_their_mean_size": 50.6}, "B2GP-PLYP-D3(BJ) against ωB97M-V": {"on_each_member's_sign": {"agree": 3, "disagree": 0}, "on_each_pair's_order": {"agree": 2, "disagree": 0, "too_close_to_tell": 1}, "mean_difference": 0.16, "mean_absolute_difference_as_percent_of_the_mean_size": 14.9, "mean_absolute_difference_in_changes_between_members_as_percent_of_their_mean_size": 48.1}}}, {"quantity": "the threshold at 0 K of dissociative ionisation, in eV", "methods_and_checks": ["A threshold is the least energy that an electron has to bring for the parts at rest, with no barrier or resonance calculated, and a negative one means that the step gives out energy. Single points in PySCF, in a triple-zeta basis with diffuse functions (quadruple zeta for CCSD(T)), on ωB97X-D3(BJ) structures, with a shared spin–orbit shift and, unless the value is vertical, zero-point energy. A member may never have been made. Each ion has the lowest form that any start reached. Other isomers weren't searched for, and may lie lower. The check that follows covers only the members that are marked as within it. On 16 measured thresholds of dissociative ionisation (of halomethanes, three hydrides and three carbonyls), ωB97M-V is off by a mean of 0.25 eV (2.1%), which passes the limit of 3% that was set beforehand, as do its trends."], "members": [{"member": "e⁻ + Rh(iPr-amd) → Rh⁺ + iPr-amd + 2 e⁻", "note": "The triplet of Rh(iPr-amd) lies too close to its singlet to be sure of its spin. In ωB97M-V, Rh(iPr-amd) is a mixture of spins (⟨S²⟩ is 0.16, against 0.00 for a pure singlet), and no energy is corrected for that. Its own record has more doubts.", "ωB97M-V": 10.26, "PBE0-D3(BJ)": 10.42, "r²SCAN-D4": 10.69, "B2GP-PLYP-D3(BJ)": 10.55}, {"member": "e⁻ + Rh(iPr-amd)(CO) → Rh(CO)⁺ + iPr-amd + 2 e⁻", "ωB97M-V": 10.82, "PBE0-D3(BJ)": 11.02, "r²SCAN-D4": 11.32, "B2GP-PLYP-D3(BJ)": 11.49}, {"member": "e⁻ + Rh(iPr-amd)(CO)2 → Rh(CO)2⁺ + iPr-amd + 2 e⁻", "note": "The methods disagree on the spin of Rh(CO)2⁺: the triplet is lower in ωB97M-V, by up to 0.08 eV. The relaxed Rh(CO)2⁺ is taken as the singlet in every method.", "ωB97M-V": 11.61, "PBE0-D3(BJ)": 11.75, "r²SCAN-D4": 11.97, "B2GP-PLYP-D3(BJ)": 12.3}], "agreement": {"margin": 0.05, "all methods": {"on_each_member's_sign": {"agree": 3, "disagree": 0}, "on_each_pair's_order": {"agree": 3, "disagree": 0}}, "PBE0-D3(BJ) against ωB97M-V": {"on_each_member's_sign": {"agree": 3, "disagree": 0}, "on_each_pair's_order": {"agree": 3, "disagree": 0}, "mean_difference": 0.167, "mean_absolute_difference_as_percent_of_the_mean_size": 1.5, "mean_absolute_difference_in_changes_between_members_as_percent_of_their_mean_size": 4.4}, "r²SCAN-D4 against ωB97M-V": {"on_each_member's_sign": {"agree": 3, "disagree": 0}, "on_each_pair's_order": {"agree": 3, "disagree": 0}, "mean_difference": 0.43, "mean_absolute_difference_as_percent_of_the_mean_size": 3.9, "mean_absolute_difference_in_changes_between_members_as_percent_of_their_mean_size": 10.4}, "B2GP-PLYP-D3(BJ) against ωB97M-V": {"on_each_member's_sign": {"agree": 3, "disagree": 0}, "on_each_pair's_order": {"agree": 3, "disagree": 0}, "mean_difference": 0.55, "mean_absolute_difference_as_percent_of_the_mean_size": 5.0, "mean_absolute_difference_in_changes_between_members_as_percent_of_their_mean_size": 29.6}}}, {"quantity": "the threshold at 0 K of dissociative attachment, with the electron on what remains, in eV", "methods_and_checks": ["A threshold is the least energy that an electron has to bring for the parts at rest, with no barrier or resonance calculated, and a negative one means that the step gives out energy. Single points in PySCF, in a triple-zeta basis with diffuse functions (quadruple zeta for CCSD(T)), on ωB97X-D3(BJ) structures, with a shared spin–orbit shift and, unless the value is vertical, zero-point energy. A member may never have been made. Each ion has the lowest form that any start reached. Other isomers weren't searched for, and may lie lower. Thresholds of attachment aren't checked against measurements."], "members": [{"member": "e⁻ + Rh(iPr-amd) → Rh⁻ + iPr-amd", "note": "The triplet of Rh(iPr-amd) lies too close to its singlet to be sure of its spin. In ωB97M-V, Rh(iPr-amd) is a mixture of spins (⟨S²⟩ is 0.16, against 0.00 for a pure singlet), and no energy is corrected for that. Its own record has more doubts.", "ωB97M-V": 2.15, "PBE0-D3(BJ)": 1.98, "r²SCAN-D4": 1.97, "B2GP-PLYP-D3(BJ)": 2.18}, {"member": "e⁻ + Rh(iPr-amd)(CO) → Rh(CO)⁻ + iPr-amd", "ωB97M-V": 2.29, "PBE0-D3(BJ)": 2.05, "r²SCAN-D4": 1.96, "B2GP-PLYP-D3(BJ)": 1.93}, {"member": "e⁻ + Rh(iPr-amd)(CO)2 → Rh(CO)2⁻ + iPr-amd", "ωB97M-V": 2.13, "PBE0-D3(BJ)": 1.88, "r²SCAN-D4": 1.74, "B2GP-PLYP-D3(BJ)": 1.8}], "agreement": {"margin": 0.05, "all methods": {"on_each_member's_sign": {"agree": 3, "disagree": 0}, "on_each_pair's_order": {"agree": 1, "disagree": 1, "too_close_to_tell": 1}}, "PBE0-D3(BJ) against ωB97M-V": {"on_each_member's_sign": {"agree": 3, "disagree": 0}, "on_each_pair's_order": {"agree": 2, "disagree": 0, "too_close_to_tell": 1}, "mean_difference": -0.22, "mean_absolute_difference_as_percent_of_the_mean_size": 10.0, "mean_absolute_difference_in_changes_between_members_as_percent_of_their_mean_size": 50.0}, "r²SCAN-D4 against ωB97M-V": {"on_each_member's_sign": {"agree": 3, "disagree": 0}, "on_each_pair's_order": {"agree": 1, "disagree": 0, "too_close_to_tell": 2}, "mean_difference": -0.3, "mean_absolute_difference_as_percent_of_the_mean_size": 13.7, "mean_absolute_difference_in_changes_between_members_as_percent_of_their_mean_size": 131.2}, "B2GP-PLYP-D3(BJ) against ωB97M-V": {"on_each_member's_sign": {"agree": 3, "disagree": 0}, "on_each_pair's_order": {"agree": 1, "disagree": 1, "too_close_to_tell": 1}, "mean_difference": -0.22, "mean_absolute_difference_as_percent_of_the_mean_size": 11.0, "mean_absolute_difference_in_changes_between_members_as_percent_of_their_mean_size": 243.8}}}]}